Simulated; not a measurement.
{"formula": "Y2Pd4Ga3", "space_group": "Cmce", "property": "plasma frequency and Fermi velocity", "method": {"name": "r²SCAN", "program": "The DFT code and BoltzTraP2 26.3.1", "known_error": "In our tests on 28 metals, its plasma frequencies missed the measured ones by 13% in the median and were mostly too high, most of all in the magnets Fe and FeSn, at 1.7 and 2.6 times the measured."}, "notes": ["BoltzTraP2 interpolated the bands from 5616 irreducible k-points. The sums over the Fermi surface are at 300 K, without spin–orbit coupling. The plasma frequency is Drude's, unscreened. All electrons are taken to have one mean free path λ, which isn't calculated. Correlations that make electrons heavier are left out."], "values": {"plasma_frequency_eV": 3.54, "rms_fermi_velocity_1e5_m_per_s": 4.15, "resistivity_times_mean_free_path_1e-16_ohm_m2": 17.4, "lowest_plasma_frequency_eV": 3.51, "highest_plasma_frequency_eV": 3.56, "resistivity_times_mean_free_path_along_best_axis_1e-16_ohm_m2": 17.1, "resistivity_times_mean_free_path_along_worst_axis_1e-16_ohm_m2": 17.6}, "structure": {"cell": {"a": 5.547, "b": 15.17, "c": 7.618}, "sites": [["Y", "8f", 0, 0.1095, 0.4162], ["Pd", "8e", 0.25, 0.4386, 0.25], ["Pd", "8f", 0, 0.1823, 0.0183], ["Ga", "4a", 0, 0, 0], ["Ga", "8e", 0.25, 0.2687, 0.25]], "relaxed_in": "r²SCAN", "starting_structure": "a calculated one from the Alexandria database"}, "ground_state": {"method": "r²SCAN", "program": "dft", "energy_above_hull_meV_per_atom": 0, "magnetic_order": "none"}, "notes_on_the_results": {"notes": ["The plasma frequency is 3.56 eV along a, 3.54 along c and 3.51 along b, with a root mean square of 3.54. On their own k-mesh, these sums have 0.49 states per eV and atom at the Fermi level.", "The resistivity times λ is 17.1 × 10⁻¹⁶ Ω m² along a, 17.5 along b and 17.6 along c, with a harmonic mean of 17.4."]}, "run_times": {"this_property": ["r²SCAN single point with band energies, 19 runs (18 atoms, 160 k-points): from 12 s (bands at 50 k-points) to 72 s (bands at 665 k-points) on 16 vCPUs (AMD EPYC), summing to 16 min.", "BoltzTraP2, band interpolation and Boltzmann transport, 5 runs (18 atoms, 7 bands): from 3 s (50 irreducible k-points) to 28 s (1,994 irreducible k-points) on 4 vCPUs (AMD EPYC), summing to 42 s.", "BoltzTraP2, band interpolation and Boltzmann transport (18 atoms, 7 bands, 5,616 irreducible k-points): 1.7 min on 32 vCPUs (Intel Xeon).", "Together these used 5.2 vCPU-hours."]}}